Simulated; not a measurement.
{"formula": "Cs2(NO2)(NO3)", "space_group": "Ima2", "property": "spin–orbit splittings at the band edges", "method": {"name": "r²SCAN with spin–orbit coupling", "program": "dft", "known_error": "In our tests on 11 semiconductors with no atom heavier than tellurium, r²SCAN's split-off energies were typically 5% under the measured ones (in Carrier and Wei, arXiv:cond-mat/0403409), while its gaps are usually too narrow, and its spin splittings have had only one test against measurement (Sakano et al., arXiv:1205.3005)."}, "notes": ["The bands, and so the gap, were made self-consistent with spin–orbit coupling, with no atom moved.", "Coordinates of k are in the reciprocal axes of the conventional cell.", "The remaining notes are on the crystal's structure and ground state.", "The gap in r²SCAN is typically 20 to 30% too narrow, by our tests."], "values": {"r²SCAN_gap_without_the_coupling_eV": 2.84, "r²SCAN_gap_with_the_coupling_eV": 2.84, "valence_top_at": "near k = (0.01, 0.43, 0)", "conduction_bottom_at": "zone-boundary point k = (0, 0.5, 0.5)", "valence_spin_splitting_meV": 6, "conduction_spin_splitting_meV": 0, "conduction_spin_splitting_coefficient_α_eV_Å": "under 0.05"}, "structure": {"cell": {"a": 17.398, "b": 6.63, "c": 5.996}, "sites": [["Cs", "8c", 0.1149, 0.006, 0], ["N", "4a", 0, 0, 0.4942], ["N", "4b", 0.25, 0.024, 0.4532], ["O", "4b", 0.25, 0.1737, 0.324], ["O", "8c", -0.0011, 0.1593, 0.6081], ["O", "8c", 0.1874, 0.5505, 0.0157]], "relaxed_in": "r²SCAN", "starting_structure": "a calculated one from the Alexandria database"}, "ground_state": {"method": "r²SCAN", "program": "dft", "energy_above_hull_meV_per_atom": 10, "magnetic_order": "none"}, "notes_on_the_results": {"notes": ["Without the coupling, neither edge is a threefold level that lies clear of the other bands, so no split-off energy is given.", "Spins at the valence edge: the band's two branches lie 6.2 meV apart. The edge lies 0.187 Å⁻¹ from the zone-boundary point k = (0.5, 0.5, 0), where time reversal makes them meet, and 11 meV higher than the band there. That is more than the splitting, so the edge has been moved by something else, and no linear coefficient describes it. Close to that point the band's branches part by 2αk, with α of 0.11 eV Å roughly along [1 2 0] and next to nothing across it, which doesn't count as the edge's.", "Spins at the conduction edge: the band's two branches lie within 1 meV of each other. Near the zone-boundary point k = (0, 0.5, 0.5) they have no splitting that is linear in k, or one with a coefficient under 0.05 eV Å. The fit gives about 0.007, which is too small to be resolved here."]}, "run_times": {"this_property": ["r²SCAN+SOC single point with band energies (18 atoms, 32 k-points, with a search for the band edges over many further k-points): 43 s on 16 vCPUs (AMD EPYC)."]}}